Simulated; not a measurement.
{"material": "amorphous Al₀.₈Ga₀.₂O₁.₅ on 4H-SiC", "family": "amorphous insulators on GaN and silicon carbide", "design": {"channel": "4H-SiC", "host": "Al", "guest": "Ga", "share": 0.2, "nitrogen": 0}, "what": "one periodic stack of amorphous Al₀.₈Ga₀.₂O₁.₅ and 4H-SiC(0001), with two interfaces", "formula": "Al37Ga9C120H24O81Si120", "method": "Quenched from the melt with the learned potential PET-MAD, and partly relaxed in r²SCAN with the channel's inner planes held. The barriers use this stack's line-up, HSE06 edges for the channel, and dielectric-dependent PBE0 edges for the vibrating glass. The channel is two mirrored halves, whose backs are capped with hydrogen and face each other across a gap.", "check_against_measurements": {"summary": "Barriers for holes were compared with 18 photoemission values from three groups, mostly of simple oxides on GaN. A change of insulator within one group's values was 0.63 eV off, against 1.03 eV for predicting no change, but among the metal oxides alone it was hardly better than predicting no change. Barriers for electrons failed the same check (1.6 eV off, no better than no change), and oxynitrides, the interface's own dipole and the other properties are unchecked.", "properties": {"barrier for holes": {"bar": "missed, with an error in a change of 0.63 eV, where 0.5 was allowed and predicting no change gives 1.03", "least_change_taken_as_resolved": "0.65 eV"}}, "failed": {"barrier for electrons": "an error in a change of 1.63 eV, against a bar of 0.50 and 1.60 for predicting no change"}}, "known_limit": "Against 12 measured cases on GaN and SiC, ten of this method's conduction edges were within about 0.8 eV, as often high as low. MgO's was about 3 eV too low, and that of an oxide of Al and Ti 1.5 eV too high. So a change in the barrier for electrons between insulators was no better than predicting none.", "caveats": ["By our own rule, a cell is partly crystallised if its cations' strongest Bragg peak is over half a perfect crystal's. Glassy ones have 0.15 to 0.4 of it, and some lie between.", "The hybrid's gaps of these glasses can miss those of real films by about 2 eV either way. Silica's is 9.9 eV against a measured 8.9 (Afanas'ev and Stesmans, 2000), and MgO's barriers on GaN are 2.3 eV for holes and 0.1 for electrons, against a measured 1.2 and 2.8 (Supardan and colleagues, 2019)."], "against_photoemission": "This very pair wasn't compared. In the check's Al₂O₃ on 4H-SiC, the insulator's conduction edge over the channel's valence edge is 0.82 eV below one group's measured value, and the barrier for holes is 0.71 eV above one group's measured value. This design may miss by another amount.", "quench_ps": 13.8, "partly_crystallised": false, "strongest_bragg_peak_of_the_cations": 0.255, "barriers_ev": {"electrons": 0.358, "holes": 3.106}, "r2scan_gap_at_one_k_point_ev": 2.814, "largest_force_left_ev_angstrom": 0.064, "structure_from_learned_potential": {"lattice_angstrom": [[9.228, 5.328, 0.0], [-9.228, 5.328, 0.0], [0.0, 0.0, 44.697]], "sites_fractional": [["Si", 0.0037, 0.507, 0.6152], ["Si", 0.1743, 0.8345, 0.6156], ["Si", 0.0043, 0.0101, 0.6145], ["Si", 0.1764, 0.3429, 0.6132], ["Si", 0.3369, 0.6711, 0.613], ["Si", 0.3347, 0.1705, 0.6125], ["Si", 0.5056, 0.509, 0.6128], ["Si", 0.672, 0.8431, 0.6119], ["Si", 0.5042, 0.0039, 0.6119], ["Si", 0.6648, 0.3321, 0.6136], ["Si", 0.8368, 0.6682, 0.6122], ["Si", 0.8358, 0.175, 0.6129], ["C", 0.1696, 0.6686, 0.5992], ["C", 0.3362, 0.0028, 0.5992], ["C", 0.17, 0.1729, 0.599], ["C", 0.3393, 0.5069, 0.5987], ["C", 0.5028, 0.8371, 0.5989], ["C", 0.5025, 0.3397, 0.5992], ["C", 0.6725, 0.6742, 0.599], ["C", 0.8374, 0.0074, 0.599], ["C", 0.6684, 0.17, 0.5981], ["C", 0.8345, 0.5, 0.5999], ["C", 0.0055, 0.8388, 0.6014], ["C", 0.0063, 0.3409, 0.6003], ["Si", 0.1668, 0.6667, 0.5572], ["Si", 0.3334, 1.0, 0.557], ["Si", 0.1669, 0.1676, 0.5569], ["Si", 0.3338, 0.5008, 0.5566], ["Si", 0.5001, 0.8339, 0.5565], ["Si", 0.5004, 0.3345, 0.557], ["Si", 0.6677, 0.6679, 0.5566], ["Si", 0.8342, 0.0013, 0.5569], ["Si", 0.6668, 0.1672, 0.5564], ["Si", 0.8336, 0.4995, 0.5572], ["Si", 0.0015, 0.8347, 0.5578], ["Si", 0.0013, 0.3351, 0.5574], ["C", 0.1667, 0.5, 0.5428], ["C", 0.3333, 0.8333, 0.5428], ["C", 0.1667, 1.0, 0.5428], ["C", 0.3333, 0.3333, 0.5428], ["C", 0.5, 0.6667, 0.5428], ["C", 0.5, 0.1667, 0.5428], ["C", 0.6667, 0.5, 0.5428], ["C", 0.8333, 0.8333, 0.5428], ["C", 0.6667, 1.0, 0.5428], ["C", 0.8333, 0.3333, 0.5428], ["C", 0.0, 0.6667, 0.5428], ["C", 0.0, 0.1667, 0.5428], ["Si", 0.1667, 0.5, 0.5004], ["Si", 0.3333, 0.8333, 0.5004], ["Si", 0.1667, 1.0, 0.5004], ["Si", 0.3333, 0.3333, 0.5004], ["Si", 0.5, 0.6667, 0.5004], ["Si", 0.5, 0.1667, 0.5004], ["Si", 0.6667, 0.5, 0.5004], ["Si", 0.8333, 0.8333, 0.5004], ["Si", 0.6667, 1.0, 0.5004], ["Si", 0.8333, 0.3333, 0.5004], ["Si", 0.0, 0.6667, 0.5004], ["Si", 0.0, 0.1667, 0.5004], ["C", 0.1667, 0.6667, 0.4863], ["C", 0.3333, 0.0, 0.4863], ["C", 0.1667, 0.1667, 0.4863], ["C", 0.3333, 0.5, 0.4863], ["C", 0.5, 0.8333, 0.4863], ["C", 0.5, 0.3333, 0.4863], ["C", 0.6667, 0.6667, 0.4863], ["C", 0.8333, 0.0, 0.4863], ["C", 0.6667, 0.1667, 0.4863], ["C", 0.8333, 0.5, 0.4863], ["C", 0.0, 0.8333, 0.4863], ["C", 0.0, 0.3333, 0.4863], ["Si", 0.1667, 0.6667, 0.4441], ["Si", 0.3333, 0.0, 0.4441], ["Si", 0.1667, 0.1667, 0.4441], ["Si", 0.3333, 0.5, 0.4441], ["Si", 0.5, 0.8333, 0.4441], ["Si", 0.5, 0.3333, 0.4441], ["Si", 0.6667, 0.6667, 0.4441], ["Si", 0.8333, 0.0, 0.4441], ["Si", 0.6667, 0.1667, 0.4441], ["Si", 0.8333, 0.5, 0.4441], ["Si", 0.0, 0.8333, 0.4441], ["Si", 0.0, 0.3333, 0.4441], ["C", 1.0, 0.5, 0.4302], ["C", 0.1667, 0.8333, 0.4302], ["C", 0.0, 0.0, 0.4302], ["C", 0.1667, 0.3333, 0.4302], ["C", 0.3333, 0.6667, 0.4302], ["C", 0.3333, 0.1667, 0.4302], ["C", 0.5, 0.5, 0.4302], ["C", 0.6667, 0.8333, 0.4302], ["C", 0.5, 1.0, 0.4302], ["C", 0.6667, 0.3333, 0.4302], ["C", 0.8333, 0.6667, 0.4302], ["C", 0.8333, 0.1667, 0.4302], ["Si", 1.0, 0.5, 0.3878], ["Si", 0.1667, 0.8333, 0.3878], ["Si", 0.0, 0.0, 0.3878], ["Si", 0.1667, 0.3333, 0.3878], ["Si", 0.3333, 0.6667, 0.3878], ["Si", 0.3333, 0.1667, 0.3878], ["Si", 0.5, 0.5, 0.3878], ["Si", 0.6667, 0.8333, 0.3878], ["Si", 0.5, 1.0, 0.3878], ["Si", 0.6667, 0.3333, 0.3878], ["Si", 0.8333, 0.6667, 0.3878], ["Si", 0.8333, 0.1667, 0.3878], ["C", 0.1667, 0.6667, 0.3737], ["C", 0.3333, 0.0, 0.3737], ["C", 0.1667, 0.1667, 0.3737], ["C", 0.3333, 0.5, 0.3737], ["C", 0.5, 0.8333, 0.3737], ["C", 0.5, 0.3333, 0.3737], ["C", 0.6667, 0.6667, 0.3737], ["C", 0.8333, 0.0, 0.3737], ["C", 0.6667, 0.1667, 0.3737], ["C", 0.8333, 0.5, 0.3737], ["C", 0.0, 0.8333, 0.3737], ["C", 0.0, 0.3333, 0.3737], ["H", 0.1667, 0.6667, 0.3497], ["H", 0.3333, 0.0, 0.3497], ["H", 0.1667, 0.1667, 0.3497], ["H", 0.3333, 0.5, 0.3497], ["H", 0.5, 0.8333, 0.3497], ["H", 0.5, 0.3333, 0.3497], ["H", 0.6667, 0.6667, 0.3497], ["H", 0.8333, 0.0, 0.3497], ["H", 0.6667, 0.1667, 0.3497], ["H", 0.8333, 0.5, 0.3497], ["H", 0.0, 0.8333, 0.3497], ["H", 0.0, 0.3333, 0.3497], ["Si", 0.0013, 0.5048, 0.9999], ["Si", 0.1648, 0.8372, 1.0], ["Si", 0.0036, 0.0057, 0.999], ["Si", 0.1715, 0.3378, 0.999], ["Si", 0.336, 0.6749, 0.0007], ["Si", 0.3403, 0.1741, 0.9987], ["Si", 0.5018, 0.5084, 0.9995], ["Si", 0.6652, 0.8386, 0.0003], ["Si", 0.4994, 0.0064, 1.0], ["Si", 0.6698, 0.3401, 0.0015], ["Si", 0.8324, 0.6757, 0.9995], ["Si", 0.8336, 0.1734, 0.999], ["C", 0.1673, 0.67, 0.014], ["C", 0.3332, 0.0045, 0.0136], ["C", 0.1712, 0.1716, 0.0132], ["C", 0.3355, 0.5068, 0.0136], ["C", 0.5007, 0.8405, 0.0141], ["C", 0.5026, 0.3419, 0.0138], ["C", 0.6653, 0.6723, 0.0144], ["C", 0.8344, 0.0051, 0.0126], ["C", 0.6662, 0.17, 0.0146], ["C", 0.837, 0.508, 0.0137], ["C", 0.0003, 0.8385, 0.0141], ["C", 0.0032, 0.3382, 0.0132], ["Si", 0.1664, 0.6667, 0.0564], ["Si", 0.3332, 0.001, 0.056], ["Si", 0.1676, 0.1673, 0.0557], ["Si", 0.3337, 0.501, 0.0562], ["Si", 0.5002, 0.8347, 0.0565], ["Si", 0.5001, 0.3349, 0.0562], ["Si", 0.6663, 0.6674, 0.0564], ["Si", 0.8336, 0.0009, 0.0557], ["Si", 0.6664, 0.1667, 0.0564], ["Si", 0.8343, 0.5017, 0.0562], ["Si", 0.0, 0.8343, 0.0561], ["Si", 0.0006, 0.3341, 0.0558], ["C", 0.1667, 0.5, 0.0703], ["C", 0.3333, 0.8333, 0.0703], ["C", 0.1667, 1.0, 0.0703], ["C", 0.3333, 0.3333, 0.0703], ["C", 0.5, 0.6667, 0.0703], ["C", 0.5, 0.1667, 0.0703], ["C", 0.6667, 0.5, 0.0703], ["C", 0.8333, 0.8333, 0.0703], ["C", 0.6667, 1.0, 0.0703], ["C", 0.8333, 0.3333, 0.0703], ["C", 0.0, 0.6667, 0.0703], ["C", 0.0, 0.1667, 0.0703], ["Si", 0.1667, 0.5, 0.1127], ["Si", 0.3333, 0.8333, 0.1127], ["Si", 0.1667, 1.0, 0.1127], ["Si", 0.3333, 0.3333, 0.1127], ["Si", 0.5, 0.6667, 0.1127], ["Si", 0.5, 0.1667, 0.1127], ["Si", 0.6667, 0.5, 0.1127], ["Si", 0.8333, 0.8333, 0.1127], ["Si", 0.6667, 1.0, 0.1127], ["Si", 0.8333, 0.3333, 0.1127], ["Si", 0.0, 0.6667, 0.1127], ["Si", 0.0, 0.1667, 0.1127], ["C", 0.1667, 0.6667, 0.1268], ["C", 0.3333, 0.0, 0.1268], ["C", 0.1667, 0.1667, 0.1268], ["C", 0.3333, 0.5, 0.1268], ["C", 0.5, 0.8333, 0.1268], ["C", 0.5, 0.3333, 0.1268], ["C", 0.6667, 0.6667, 0.1268], ["C", 0.8333, 0.0, 0.1268], ["C", 0.6667, 0.1667, 0.1268], ["C", 0.8333, 0.5, 0.1268], ["C", 0.0, 0.8333, 0.1268], ["C", 0.0, 0.3333, 0.1268], ["Si", 0.1667, 0.6667, 0.169], ["Si", 0.3333, 0.0, 0.169], ["Si", 0.1667, 0.1667, 0.169], ["Si", 0.3333, 0.5, 0.169], ["Si", 0.5, 0.8333, 0.169], ["Si", 0.5, 0.3333, 0.169], ["Si", 0.6667, 0.6667, 0.169], ["Si", 0.8333, 0.0, 0.169], ["Si", 0.6667, 0.1667, 0.169], ["Si", 0.8333, 0.5, 0.169], ["Si", 0.0, 0.8333, 0.169], ["Si", 0.0, 0.3333, 0.169], ["C", 1.0, 0.5, 0.183], ["C", 0.1667, 0.8333, 0.183], ["C", 0.0, 0.0, 0.183], ["C", 0.1667, 0.3333, 0.183], ["C", 0.3333, 0.6667, 0.183], ["C", 0.3333, 0.1667, 0.183], ["C", 0.5, 0.5, 0.183], ["C", 0.6667, 0.8333, 0.183], ["C", 0.5, 1.0, 0.183], ["C", 0.6667, 0.3333, 0.183], ["C", 0.8333, 0.6667, 0.183], ["C", 0.8333, 0.1667, 0.183], ["Si", 1.0, 0.5, 0.2253], ["Si", 0.1667, 0.8333, 0.2253], ["Si", 0.0, 0.0, 0.2253], ["Si", 0.1667, 0.3333, 0.2253], ["Si", 0.3333, 0.6667, 0.2253], ["Si", 0.3333, 0.1667, 0.2253], ["Si", 0.5, 0.5, 0.2253], ["Si", 0.6667, 0.8333, 0.2253], ["Si", 0.5, 1.0, 0.2253], ["Si", 0.6667, 0.3333, 0.2253], ["Si", 0.8333, 0.6667, 0.2253], ["Si", 0.8333, 0.1667, 0.2253], ["C", 0.1667, 0.6667, 0.2394], ["C", 0.3333, 0.0, 0.2394], ["C", 0.1667, 0.1667, 0.2394], ["C", 0.3333, 0.5, 0.2394], ["C", 0.5, 0.8333, 0.2394], ["C", 0.5, 0.3333, 0.2394], ["C", 0.6667, 0.6667, 0.2394], ["C", 0.8333, 0.0, 0.2394], ["C", 0.6667, 0.1667, 0.2394], ["C", 0.8333, 0.5, 0.2394], ["C", 0.0, 0.8333, 0.2394], ["C", 0.0, 0.3333, 0.2394], ["H", 0.1667, 0.6667, 0.2634], ["H", 0.3333, 0.0, 0.2634], ["H", 0.1667, 0.1667, 0.2634], ["H", 0.3333, 0.5, 0.2634], ["H", 0.5, 0.8333, 0.2634], ["H", 0.5, 0.3333, 0.2634], ["H", 0.6667, 0.6667, 0.2634], ["H", 0.8333, 0.0, 0.2634], ["H", 0.6667, 0.1667, 0.2634], ["H", 0.8333, 0.5, 0.2634], ["H", 0.0, 0.8333, 0.2634], ["H", 0.0, 0.3333, 0.2634], ["O", 0.6513, 0.8608, 0.8551], ["Al", 0.0027, 0.9877, 0.9257], ["Ga", 0.4048, 0.9796, 0.7247], ["Ga", 0.9392, 0.4992, 0.7946], ["Al", 0.664, 0.7075, 0.8432], ["O", 0.4972, 0.1576, 0.8096], ["O", 0.513, 0.5708, 0.8656], ["O", 0.4146, 0.5733, 0.7539], ["O", 0.5402, 0.706, 0.6939], ["O", 0.0047, 0.525, 0.652], ["O", 0.1005, 0.3132, 0.858], ["O", 0.1914, 0.0547, 0.8021], ["O", 0.1799, 0.1961, 0.7027], ["Al", 0.6888, 0.8988, 0.8945], ["Al", 0.8838, 0.1691, 0.7902], ["O", 0.9634, 0.345, 0.8046], ["Al", 0.7508, 0.4362, 0.7379], ["O", 0.8445, 0.0784, 0.8825], ["Al", 0.2983, 0.0292, 0.8295], ["Al", 0.2184, 0.7022, 0.678], ["O", 0.811, 0.8589, 0.9157], ["Al", 0.3386, 0.4129, 0.9382], ["O", 0.6248, 0.2774, 0.7549], ["O", 0.3376, 0.6955, 0.963], ["O", 0.4485, 0.4457, 0.7054], ["O", 0.2043, 0.6579, 0.7568], ["O", 0.2569, 0.1504, 0.854], ["Al", 0.4974, 0.1605, 0.94], ["O", 0.6973, 0.8276, 0.7409], ["O", 0.4426, 0.1505, 0.7029], ["Al", 0.2449, 0.5444, 0.7379], ["Al", 0.2477, 0.7477, 0.8364], ["Al", 0.6529, 0.3006, 0.8343], ["O", 0.812, 0.6876, 0.964], ["O", 0.668, 0.848, 0.6494], ["Ga", 0.324, 0.3951, 0.7746], ["O", 0.7971, 0.403, 0.7007], ["O", 0.6735, 0.6957, 0.8056], ["O", 0.9906, 0.7941, 0.7622], ["Al", 0.5651, 0.6228, 0.7297], ["Al", 0.4838, 0.1546, 0.6645], ["O", 0.0099, 0.0096, 0.9632], ["Al", 0.3735, 0.531, 0.6764], ["O", 0.1576, 0.8182, 0.964], ["O", 0.3593, 0.8928, 0.8123], ["O", 0.043, 0.8588, 0.9065], ["Al", 0.3831, 0.605, 0.8845], ["Ga", 0.8694, 0.8255, 0.7375], ["Al", 0.1693, 0.6758, 0.9474], ["O", 0.1193, 0.1594, 0.9077], ["O", 0.8355, 0.1849, 0.6487], ["O", 0.1946, 0.3462, 0.9631], ["O", 0.9305, 0.3293, 0.9102], ["Ga", 0.784, 0.0536, 0.842], ["O", 0.8187, 0.7179, 0.8587], ["O", 0.4952, 0.0032, 0.9619], ["O", 0.1892, 0.8179, 0.651], ["Al", 0.3572, 0.257, 0.7135], ["Ga", 0.6895, 0.6993, 0.67], ["O", 0.8605, 0.1423, 0.7517], ["O", 0.4184, 0.3504, 0.91], ["Al", 0.2914, 0.184, 0.8932], ["O", 0.8193, 0.6524, 0.6494], ["O", 0.2427, 0.5531, 0.6984], ["O", 0.701, 0.0526, 0.8031], ["O", 0.9227, 0.528, 0.7551], ["Al", 0.8587, 0.7377, 0.8953], ["O", 0.6025, 0.984, 0.9112], ["Al", 0.0747, 0.3034, 0.8973], ["Al", 0.2201, 0.8838, 0.8981], ["Al", 0.5712, 0.465, 0.8864], ["Al", 0.4821, 0.253, 0.7765], ["O", 0.5129, 0.5366, 0.6495], ["O", 0.972, 0.2298, 0.6976], ["O", 0.643, 0.3044, 0.6499], ["O", 0.0723, 0.6873, 0.7032], ["O", 0.4863, 0.4007, 0.7939], ["O", 0.2001, 0.3559, 0.6504], ["Al", 0.0808, 0.1966, 0.6715], ["Al", 0.5034, 0.8515, 0.9406], ["O", 0.0165, 0.0257, 0.7445], ["Ga", 0.907, 0.5889, 0.6797], ["O", 0.6619, 0.2554, 0.9177], ["O", 0.6704, 0.0388, 0.7006], ["O", 0.6785, 0.3362, 0.9654], ["O", 0.5117, 0.0076, 0.6496], ["Al", 0.8274, 0.334, 0.9434], ["O", 0.2529, 0.4635, 0.9085], ["O", 0.0934, 0.598, 0.8208], ["O", 0.7042, 0.5862, 0.9119], ["O", 0.3302, 0.2196, 0.7536], ["O", 0.6379, 0.8224, 0.9631], ["O", 0.1569, 0.3567, 0.7505], ["O", 0.2436, 0.7457, 0.9124], ["O", 0.7246, 0.1989, 0.8517], ["Al", 0.0884, 0.7139, 0.7435], ["O", 0.0082, 0.0382, 0.6502], ["O", 0.0041, 0.5104, 0.9613], ["O", 0.3415, 0.1664, 0.6487], ["O", 0.5192, 0.7235, 0.9125], ["O", 0.6796, 0.5579, 0.7497], ["O", 0.5012, 0.5247, 0.9611], ["O", 0.2384, 0.9249, 0.7446], ["Al", 0.5234, 0.005, 0.7939], ["O", 0.8333, 0.1926, 0.9632], ["Al", 0.5467, 0.8818, 0.6762], ["Al", 0.665, 0.5472, 0.7905], ["Al", 0.0409, 0.1954, 0.7309], ["Ga", 0.7425, 0.1797, 0.8931], ["O", 0.2884, 0.6213, 0.853], ["Al", 0.1393, 0.9898, 0.7647], ["Ga", 0.8099, 0.2372, 0.686], ["O", 0.3715, 0.186, 0.9627], ["O", 0.5322, 0.981, 0.7548], ["O", 0.7544, 0.4536, 0.8088], ["O", 0.2315, 0.8812, 0.858], ["O", 0.226, 0.364, 0.8104], ["O", 0.3842, 0.8473, 0.6963], ["Al", 0.1409, 0.1946, 0.8309], ["Al", 0.1358, 0.4494, 0.8298], ["O", 0.3468, 0.0658, 0.909], ["Al", 0.6698, 0.6837, 0.9425], ["Al", 0.6935, 0.9934, 0.7385], ["O", 0.9528, 0.0962, 0.8181], ["O", 0.579, 0.3471, 0.8623], ["O", 0.3457, 0.6725, 0.6503], ["O", 0.8098, 0.708, 0.7021]]}, "structure_after_r2scan": {"lattice_angstrom": [[9.228, 5.328, 0.0], [-9.228, 5.328, 0.0], [0.0, 0.0, 44.697]], "sites_fractional": [["Si", 0.0015, 0.5022, 0.6151], ["Si", 0.1704, 0.8294, 0.6158], ["Si", 0.0003, 0.0035, 0.6141], ["Si", 0.1721, 0.3359, 0.6132], ["Si", 0.3339, 0.6657, 0.6128], ["Si", 0.3312, 0.165, 0.6125], ["Si", 0.5013, 0.5016, 0.6125], ["Si", 0.6684, 0.8363, 0.6122], ["Si", 0.5007, 0.9978, 0.6119], ["Si", 0.6605, 0.3256, 0.6137], ["Si", 0.8332, 0.6627, 0.6125], ["Si", 0.8326, 0.169, 0.6129], ["C", 0.1673, 0.6645, 0.5993], ["C", 0.3332, 0.998, 0.5993], ["C", 0.1668, 0.1675, 0.5989], ["C", 0.3353, 0.5011, 0.5989], ["C", 0.5001, 0.8319, 0.5989], ["C", 0.4994, 0.3342, 0.5991], ["C", 0.669, 0.6684, 0.5992], ["C", 0.8335, 0.0015, 0.5991], ["C", 0.6657, 0.1647, 0.5982], ["C", 0.8317, 0.4949, 0.6002], ["C", 0.0019, 0.8334, 0.6014], ["C", 0.0032, 0.3358, 0.6004], ["Si", 0.1665, 0.666, 0.5572], ["Si", 0.3329, 0.9991, 0.5571], ["Si", 0.1666, 0.1668, 0.5569], ["Si", 0.3331, 0.4998, 0.5567], ["Si", 0.4998, 0.8332, 0.5565], ["Si", 0.4999, 0.3335, 0.5569], ["Si", 0.6673, 0.6671, 0.5567], ["Si", 0.8333, 0.0002, 0.5569], ["Si", 0.6663, 0.1663, 0.5565], ["Si", 0.8331, 0.4985, 0.5573], ["Si", 0.0009, 0.8337, 0.5578], ["Si", 0.0009, 0.3343, 0.5574], ["C", 0.1667, 0.5, 0.5428], ["C", 0.3333, 0.8333, 0.5428], ["C", 0.1667, 1.0, 0.5428], ["C", 0.3333, 0.3333, 0.5428], ["C", 0.5, 0.6667, 0.5428], ["C", 0.5, 0.1667, 0.5428], ["C", 0.6667, 0.5, 0.5428], ["C", 0.8333, 0.8333, 0.5428], ["C", 0.6667, 1.0, 0.5428], ["C", 0.8333, 0.3333, 0.5428], ["C", 0.0, 0.6667, 0.5428], ["C", 0.0, 0.1667, 0.5428], ["Si", 0.1667, 0.5, 0.5004], ["Si", 0.3333, 0.8333, 0.5004], ["Si", 0.1667, 1.0, 0.5004], ["Si", 0.3333, 0.3333, 0.5004], ["Si", 0.5, 0.6667, 0.5004], ["Si", 0.5, 0.1667, 0.5004], ["Si", 0.6667, 0.5, 0.5004], ["Si", 0.8333, 0.8333, 0.5004], ["Si", 0.6667, 1.0, 0.5004], ["Si", 0.8333, 0.3333, 0.5004], ["Si", 0.0, 0.6667, 0.5004], ["Si", 0.0, 0.1667, 0.5004], ["C", 0.1667, 0.6667, 0.4863], ["C", 0.3333, 0.0, 0.4863], ["C", 0.1667, 0.1667, 0.4863], ["C", 0.3333, 0.5, 0.4863], ["C", 0.5, 0.8333, 0.4863], ["C", 0.5, 0.3333, 0.4863], ["C", 0.6667, 0.6667, 0.4863], ["C", 0.8333, 0.0, 0.4863], ["C", 0.6667, 0.1667, 0.4863], ["C", 0.8333, 0.5, 0.4863], ["C", 0.0, 0.8333, 0.4863], ["C", 0.0, 0.3333, 0.4863], ["Si", 0.1667, 0.6667, 0.4441], ["Si", 0.3333, 0.0, 0.4441], ["Si", 0.1667, 0.1667, 0.4441], ["Si", 0.3333, 0.5, 0.4441], ["Si", 0.5, 0.8333, 0.4441], ["Si", 0.5, 0.3333, 0.4441], ["Si", 0.6667, 0.6667, 0.4441], ["Si", 0.8333, 0.0, 0.4441], ["Si", 0.6667, 0.1667, 0.4441], ["Si", 0.8333, 0.5, 0.4441], ["Si", 0.0, 0.8333, 0.4441], ["Si", 0.0, 0.3333, 0.4441], ["C", 1.0, 0.5, 0.4302], ["C", 0.1667, 0.8333, 0.4302], ["C", 0.0, 0.0, 0.4302], ["C", 0.1667, 0.3333, 0.4302], ["C", 0.3333, 0.6667, 0.4302], ["C", 0.3333, 0.1667, 0.4302], ["C", 0.5, 0.5, 0.4302], ["C", 0.6667, 0.8333, 0.4302], ["C", 0.5, 1.0, 0.4302], ["C", 0.6667, 0.3333, 0.4302], ["C", 0.8333, 0.6667, 0.4302], ["C", 0.8333, 0.1667, 0.4302], ["Si", 1.0, 0.5, 0.3878], ["Si", 0.1667, 0.8333, 0.3878], ["Si", 0.0, 0.0, 0.3878], ["Si", 0.1667, 0.3333, 0.3878], ["Si", 0.3333, 0.6667, 0.3878], ["Si", 0.3333, 0.1667, 0.3878], ["Si", 0.5, 0.5, 0.3878], ["Si", 0.6667, 0.8333, 0.3878], ["Si", 0.5, 1.0, 0.3878], ["Si", 0.6667, 0.3333, 0.3878], ["Si", 0.8333, 0.6667, 0.3878], ["Si", 0.8333, 0.1667, 0.3878], ["C", 0.1667, 0.6667, 0.3737], ["C", 0.3333, 0.0, 0.3737], ["C", 0.1667, 0.1667, 0.3737], ["C", 0.3333, 0.5, 0.3737], ["C", 0.5, 0.8333, 0.3737], ["C", 0.5, 0.3333, 0.3737], ["C", 0.6667, 0.6667, 0.3737], ["C", 0.8333, 0.0, 0.3737], ["C", 0.6667, 0.1667, 0.3737], ["C", 0.8333, 0.5, 0.3737], ["C", 0.0, 0.8333, 0.3737], ["C", 0.0, 0.3333, 0.3737], ["H", 0.1667, 0.6667, 0.3497], ["H", 0.3333, 0.0, 0.3497], ["H", 0.1667, 0.1667, 0.3497], ["H", 0.3333, 0.5, 0.3497], ["H", 0.5, 0.8333, 0.3497], ["H", 0.5, 0.3333, 0.3497], ["H", 0.6667, 0.6667, 0.3497], ["H", 0.8333, 0.0, 0.3497], ["H", 0.6667, 0.1667, 0.3497], ["H", 0.8333, 0.5, 0.3497], ["H", 0.0, 0.8333, 0.3497], ["H", 0.0, 0.3333, 0.3497], ["Si", 0.9974, 0.4977, 0.0002], ["Si", 0.162, 0.8308, 0.9999], ["Si", 0.9998, 0.9988, 0.9989], ["Si", 0.1675, 0.3306, 0.9993], ["Si", 0.3324, 0.668, 0.0011], ["Si", 0.3377, 0.1664, 0.9988], ["Si", 0.4977, 0.5001, 0.9998], ["Si", 0.6623, 0.8308, 0.0003], ["Si", 0.4966, 0.9993, 0.0003], ["Si", 0.6707, 0.3374, 0.0009], ["Si", 0.8298, 0.6687, 0.9995], ["Si", 0.8304, 0.1662, 0.9992], ["C", 0.1647, 0.6645, 0.0141], ["C", 0.3306, 0.998, 0.0137], ["C", 0.1683, 0.165, 0.0131], ["C", 0.3323, 0.5006, 0.0136], ["C", 0.4986, 0.8344, 0.0142], ["C", 0.5007, 0.3356, 0.0135], ["C", 0.6624, 0.6656, 0.0143], ["C", 0.8313, 0.9987, 0.0126], ["C", 0.6635, 0.1653, 0.0142], ["C", 0.8357, 0.5043, 0.0143], ["C", 0.9979, 0.833, 0.0138], ["C", 0.9999, 0.3318, 0.0133], ["Si", 0.1658, 0.6657, 0.0564], ["Si", 0.3326, 0.9998, 0.0561], ["Si", 0.1671, 0.1659, 0.0557], ["Si", 0.3331, 0.5001, 0.0562], ["Si", 0.4999, 0.8338, 0.0565], ["Si", 0.5, 0.3339, 0.056], ["Si", 0.6657, 0.6661, 0.0564], ["Si", 0.8329, 0.9996, 0.0557], ["Si", 0.6658, 0.166, 0.0562], ["Si", 0.8342, 0.5012, 0.0563], ["Si", 0.9996, 0.8332, 0.056], ["Si", 0.0, 0.333, 0.0559], ["C", 0.1667, 0.5, 0.0703], ["C", 0.3333, 0.8333, 0.0703], ["C", 0.1667, 1.0, 0.0703], ["C", 0.3333, 0.3333, 0.0703], ["C", 0.5, 0.6667, 0.0703], ["C", 0.5, 0.1667, 0.0703], ["C", 0.6667, 0.5, 0.0703], ["C", 0.8333, 0.8333, 0.0703], ["C", 0.6667, 1.0, 0.0703], ["C", 0.8333, 0.3333, 0.0703], ["C", 0.0, 0.6667, 0.0703], ["C", 0.0, 0.1667, 0.0703], ["Si", 0.1667, 0.5, 0.1127], ["Si", 0.3333, 0.8333, 0.1127], ["Si", 0.1667, 1.0, 0.1127], ["Si", 0.3333, 0.3333, 0.1127], ["Si", 0.5, 0.6667, 0.1127], ["Si", 0.5, 0.1667, 0.1127], ["Si", 0.6667, 0.5, 0.1127], ["Si", 0.8333, 0.8333, 0.1127], ["Si", 0.6667, 1.0, 0.1127], ["Si", 0.8333, 0.3333, 0.1127], ["Si", 0.0, 0.6667, 0.1127], ["Si", 0.0, 0.1667, 0.1127], ["C", 0.1667, 0.6667, 0.1268], ["C", 0.3333, 0.0, 0.1268], ["C", 0.1667, 0.1667, 0.1268], ["C", 0.3333, 0.5, 0.1268], ["C", 0.5, 0.8333, 0.1268], ["C", 0.5, 0.3333, 0.1268], ["C", 0.6667, 0.6667, 0.1268], ["C", 0.8333, 0.0, 0.1268], ["C", 0.6667, 0.1667, 0.1268], ["C", 0.8333, 0.5, 0.1268], ["C", 0.0, 0.8333, 0.1268], ["C", 0.0, 0.3333, 0.1268], ["Si", 0.1667, 0.6667, 0.169], ["Si", 0.3333, 0.0, 0.169], ["Si", 0.1667, 0.1667, 0.169], ["Si", 0.3333, 0.5, 0.169], ["Si", 0.5, 0.8333, 0.169], ["Si", 0.5, 0.3333, 0.169], ["Si", 0.6667, 0.6667, 0.169], ["Si", 0.8333, 0.0, 0.169], ["Si", 0.6667, 0.1667, 0.169], ["Si", 0.8333, 0.5, 0.169], ["Si", 0.0, 0.8333, 0.169], ["Si", 0.0, 0.3333, 0.169], ["C", 1.0, 0.5, 0.183], ["C", 0.1667, 0.8333, 0.183], ["C", 0.0, 0.0, 0.183], ["C", 0.1667, 0.3333, 0.183], ["C", 0.3333, 0.6667, 0.183], ["C", 0.3333, 0.1667, 0.183], ["C", 0.5, 0.5, 0.183], ["C", 0.6667, 0.8333, 0.183], ["C", 0.5, 1.0, 0.183], ["C", 0.6667, 0.3333, 0.183], ["C", 0.8333, 0.6667, 0.183], ["C", 0.8333, 0.1667, 0.183], ["Si", 1.0, 0.5, 0.2253], ["Si", 0.1667, 0.8333, 0.2253], ["Si", 0.0, 0.0, 0.2253], ["Si", 0.1667, 0.3333, 0.2253], ["Si", 0.3333, 0.6667, 0.2253], ["Si", 0.3333, 0.1667, 0.2253], ["Si", 0.5, 0.5, 0.2253], ["Si", 0.6667, 0.8333, 0.2253], ["Si", 0.5, 1.0, 0.2253], ["Si", 0.6667, 0.3333, 0.2253], ["Si", 0.8333, 0.6667, 0.2253], ["Si", 0.8333, 0.1667, 0.2253], ["C", 0.1667, 0.6667, 0.2394], ["C", 0.3333, 0.0, 0.2394], ["C", 0.1667, 0.1667, 0.2394], ["C", 0.3333, 0.5, 0.2394], ["C", 0.5, 0.8333, 0.2394], ["C", 0.5, 0.3333, 0.2394], ["C", 0.6667, 0.6667, 0.2394], ["C", 0.8333, 0.0, 0.2394], ["C", 0.6667, 0.1667, 0.2394], ["C", 0.8333, 0.5, 0.2394], ["C", 0.0, 0.8333, 0.2394], ["C", 0.0, 0.3333, 0.2394], ["H", 0.1667, 0.6667, 0.2634], ["H", 0.3333, 0.0, 0.2634], ["H", 0.1667, 0.1667, 0.2634], ["H", 0.3333, 0.5, 0.2634], ["H", 0.5, 0.8333, 0.2634], ["H", 0.5, 0.3333, 0.2634], ["H", 0.6667, 0.6667, 0.2634], ["H", 0.8333, 0.0, 0.2634], ["H", 0.6667, 0.1667, 0.2634], ["H", 0.8333, 0.5, 0.2634], ["H", 0.0, 0.8333, 0.2634], ["H", 0.0, 0.3333, 0.2634], ["O", 0.6321, 0.8284, 0.8554], ["Al", 0.9845, 0.9623, 0.926], ["Ga", 0.3864, 0.9537, 0.7242], ["Ga", 0.9185, 0.4648, 0.7945], ["Al", 0.6468, 0.6763, 0.8434], ["O", 0.4753, 0.1241, 0.8092], ["O", 0.4975, 0.5405, 0.8662], ["O", 0.3931, 0.5404, 0.7537], ["O", 0.5232, 0.6812, 0.6941], ["O", 0.0068, 0.5219, 0.6523], ["O", 0.0794, 0.2821, 0.8582], ["O", 0.1692, 0.0221, 0.802], ["O", 0.1606, 0.1694, 0.7026], ["Al", 0.6679, 0.8687, 0.8947], ["Al", 0.8603, 0.1328, 0.7904], ["O", 0.9404, 0.3094, 0.8045], ["Al", 0.73, 0.4058, 0.7376], ["O", 0.8216, 0.0485, 0.8831], ["Al", 0.2751, 0.9952, 0.8291], ["Al", 0.1977, 0.6793, 0.6768], ["O", 0.7934, 0.8316, 0.9157], ["Al", 0.3289, 0.3923, 0.9384], ["O", 0.6044, 0.2462, 0.7544], ["O", 0.3307, 0.6844, 0.963], ["O", 0.4297, 0.4187, 0.7049], ["O", 0.18, 0.621, 0.7572], ["O", 0.2347, 0.1173, 0.854], ["Al", 0.4692, 0.1228, 0.9385], ["O", 0.6768, 0.795, 0.7413], ["O", 0.4257, 0.126, 0.7026], ["Al", 0.2235, 0.5119, 0.7374], ["Al", 0.2273, 0.714, 0.8363], ["Al", 0.63, 0.2666, 0.8343], ["O", 0.8074, 0.6769, 0.964], ["O", 0.6579, 0.8325, 0.6499], ["Ga", 0.3024, 0.3617, 0.7745], ["O", 0.7824, 0.3775, 0.7006], ["O", 0.653, 0.6614, 0.8058], ["O", 0.9722, 0.7624, 0.7624], ["Al", 0.5441, 0.5922, 0.7294], ["Al", 0.4747, 0.1418, 0.6643], ["O", 0.0006, 0.9966, 0.9629], ["Al", 0.3584, 0.5086, 0.676], ["O", 0.1548, 0.8095, 0.9638], ["O", 0.3366, 0.8585, 0.8119], ["O", 0.0249, 0.8343, 0.9063], ["Al", 0.3685, 0.5776, 0.8843], ["Ga", 0.8486, 0.7921, 0.7381], ["Al", 0.16, 0.6621, 0.948], ["O", 0.1005, 0.1331, 0.9075], ["O", 0.8336, 0.1781, 0.6488], ["O", 0.1879, 0.3331, 0.9633], ["O", 0.9122, 0.3061, 0.9097], ["Ga", 0.7614, 0.0222, 0.8426], ["O", 0.802, 0.6887, 0.8589], ["O", 0.486, 0.986, 0.9621], ["O", 0.1821, 0.8092, 0.6512], ["Al", 0.3377, 0.2299, 0.713], ["Ga", 0.6745, 0.6792, 0.6699], ["O", 0.8392, 0.1056, 0.7518], ["O", 0.4009, 0.3223, 0.9101], ["Al", 0.2714, 0.1574, 0.8929], ["O", 0.8112, 0.6406, 0.6495], ["O", 0.2264, 0.5292, 0.698], ["O", 0.6777, 0.0179, 0.8035], ["O", 0.9003, 0.4965, 0.7553], ["Al", 0.8417, 0.7103, 0.8954], ["O", 0.5804, 0.9544, 0.9111], ["Al", 0.0584, 0.2798, 0.8977], ["Al", 0.198, 0.8537, 0.8975], ["Al", 0.5559, 0.4349, 0.887], ["Al", 0.4612, 0.2202, 0.776], ["O", 0.503, 0.5214, 0.6494], ["O", 0.9549, 0.2056, 0.6984], ["O", 0.634, 0.293, 0.6498], ["O", 0.0546, 0.6636, 0.7033], ["O", 0.4651, 0.3667, 0.7939], ["O", 0.1926, 0.3443, 0.6509], ["Al", 0.0676, 0.1825, 0.6715], ["Al", 0.4942, 0.8298, 0.9418], ["O", 0.9977, 0.9928, 0.7441], ["Ga", 0.8897, 0.5664, 0.6798], ["O", 0.6403, 0.2243, 0.9194], ["O", 0.6525, 0.0107, 0.7003], ["O", 0.6929, 0.3473, 0.9654], ["O", 0.5035, 0.9958, 0.6498], ["Al", 0.8159, 0.3162, 0.9436], ["O", 0.2388, 0.436, 0.9081], ["O", 0.0716, 0.5623, 0.8214], ["O", 0.689, 0.5592, 0.9123], ["O", 0.3105, 0.1901, 0.7531], ["O", 0.6304, 0.8062, 0.9632], ["O", 0.1362, 0.3243, 0.7504], ["O", 0.2161, 0.7134, 0.9115], ["O", 0.6998, 0.1651, 0.8522], ["Al", 0.0696, 0.6823, 0.7436], ["O", 0.0006, 0.0271, 0.6499], ["O", 0.0017, 0.4993, 0.9618], ["O", 0.3355, 0.1591, 0.6487], ["O", 0.5033, 0.6966, 0.9127], ["O", 0.6577, 0.5256, 0.7498], ["O", 0.4926, 0.509, 0.9611], ["O", 0.2224, 0.8946, 0.7455], ["Al", 0.5005, 0.9692, 0.7936], ["O", 0.8264, 0.1785, 0.9634], ["Al", 0.5232, 0.8537, 0.6751], ["Al", 0.6433, 0.5131, 0.7905], ["Al", 0.021, 0.1624, 0.7309], ["Ga", 0.722, 0.1515, 0.8939], ["O", 0.2727, 0.5913, 0.8528], ["Al", 0.1194, 0.957, 0.7646], ["Ga", 0.7924, 0.2093, 0.6865], ["O", 0.3667, 0.172, 0.9625], ["O", 0.512, 0.9489, 0.7544], ["O", 0.7322, 0.419, 0.8088], ["O", 0.2106, 0.8492, 0.8576], ["O", 0.2032, 0.329, 0.8102], ["O", 0.3647, 0.8219, 0.6961], ["Al", 0.1184, 0.1608, 0.831], ["Al", 0.114, 0.4146, 0.8296], ["O", 0.3247, 0.0361, 0.9085], ["Al", 0.6602, 0.6626, 0.943], ["Al", 0.6722, 0.9602, 0.7379], ["O", 0.9301, 0.0629, 0.8188], ["O", 0.5596, 0.3157, 0.8626], ["O", 0.3418, 0.6652, 0.6504], ["O", 0.7881, 0.6761, 0.7027]]}, "definitions": "The barrier for holes is the channel's valence edge less the insulator's, and that for electrons is the insulator's conduction edge less the channel's. By our own rule, the glass's valence edge passes over one filled level for every 20 anions, which in oxides usually puts it 0.2 to 0.7 eV under the highest, and with nitrogen can put it further. Its conduction edge passes over up to as many empty levels that are spread over fewer than ten atoms.", "run_times": ["r²SCAN and HSE06 on the channel's crystal (8 atoms): 8 s on 16 vCPUs (Intel Xeon).", "melt, quench and vibrations of the glass with PET-MAD, 6 runs (125 atoms): 2,874 to 4,564 s each on 4 vCPUs (AMD EPYC).", "r²SCAN relaxation of the glass in the DFT code, 6 runs (125 atoms): 117 to 201 s each on 16 vCPUs (AMD EPYC).", "levels of the glass in the DFT code, once with HSE06 and twice with dielectric-dependent PBE0, 6 runs (125 atoms): 174 to 413 s each on 16 vCPUs (AMD EPYC, Intel Xeon).", "melt and quench of the insulator on the channel with PET-MAD, 10 runs (295 atoms): 849 to 2,560 s each on 16 vCPUs (AMD EPYC, Intel Xeon).", "r²SCAN relaxation of the stack in the DFT code, 10 runs (391 atoms): 155 to 551 s each on 16 vCPUs (AMD EPYC, Intel Xeon)."]}